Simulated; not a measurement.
{"material": "amorphous SiO₂/largely crystalline HfO₂ with an oxide layer of 75% In and 25% La", "family": "dipole layers between amorphous silica and largely crystalline hafnia", "design": {"dopant": "La", "codopant": "In", "share": 75}, "added_cations_1e14_per_cm2": {"In": 5.44, "La": 1.81}, "method": "Learned potentials made this structure. NEP89 quenched the two films, and PET-MAD relaxed them, and then, with every mass set to 25 u, melted the middle of the stack at 5000 K, held it at 3200 K for 4.5 ps, cooled it to 1400 K in 9 ps and then to 100 K, and relaxed it. r²SCAN at 500 eV (PAW, Γ point, dipole correction) then relaxed it for up to 12 steps, towards 0.12 eV/Å. Atoms tagged 0 stayed where the potentials put them, and those tagged 2 moved as one body. The undoped stacks' and crystalline oxides' values were calculated beforehand in the DFT code, with the same PAW files. A threshold shift is the vacuum step of a blank, which is the same stack with a layer of HfO₂, less this stack's.", "check_against_measurements": "This method missed its check: for six elements, differences between mean shifts were 0.32 V off, where 0.25 was allowed and predicting no change gives 0.44. That supports a large change's direction, and not its size. The other quantities are unchecked. No measured shift was compared for In.", "limits": "There is no silicon channel, gate metal or fixed charge, and the layer was put at the interface by hand. The potentials have no explicit long-range electrostatics. PET-MAD's energies favour large dipoles more than r²SCAN's do, so it probably exaggerates differences between layers. The slab's free faces can set its gap. The melt's height is fixed by an assumed volume for each oxide, which the added thickness mostly repeats.", "note": "This is one small glass. Its step scatters from glass to glass by 0.6 to 1.2 V, depending on the layer, so only the mean of many is a prediction. A state's shares are as the DFT code divides it among the atoms, and another division would give other shares.", "zero_of_the_shifts": "The blank only adds HfO₂ to HfO₂, which should shift nothing, yet its vacuum step lies 0.26 ± 0.05 V from that of the stack with no layer, for an unknown cause. So the zero of these shifts is unsure by about that much, and those from the blank were mostly more negative than the measured ones. This layer's mean shift is negative from the blank and positive from the stack with no layer, so the calculation doesn't show which way it moves a threshold.", "threshold_shift_of_all_cells_V": {"mean": -0.252, "standard_error": 0.069, "cells": 127, "mean_from_the_stack_with_no_layer": 0.016}, "r2SCAN": {"vacuum_step_hafnia_less_silica_eV": -1.761, "slab_gap_eV": 2.543, "highest_filled_state_shares": {"O": 0.95, "Si": 0.0, "Hf": 0.0, "In": 0.04, "La": 0.0}, "lowest_empty_state_shares": {"O": 0.56, "Si": 0.06, "Hf": 0.02, "In": 0.34, "La": 0.02}, "threshold_shift_V": 0.058, "largest_force_left_eV_per_angstrom": 2.218, "dopants": {"In": {"effective_coordination_number": 4.55, "oxygen_bond_angstrom": 2.122, "share_of_its_oxygens_on_Si": 0.5, "share_of_its_oxygens_on_Hf": 0.5}, "La": {"effective_coordination_number": 4.99, "oxygen_bond_angstrom": 2.458, "share_of_its_oxygens_on_Si": 0.64, "share_of_its_oxygens_on_Hf": 0.45}}, "Si_O_Si_bridges": 38, "oxygens_on_one_Si": 20, "O_O_bonds": 0}, "structure_from_the_learned_potentials": {"cell_angstrom": [10.5, 10.5, 29.0], "elements": "O O O O O Si Si Si Si O Si Si O O O O O O O O Si Si O O Si Si O O O O Si O O Si Si O O Si O O Si Si Si Si O Si O O O O O O Si Si O O O Si O O O O O Si O O O O O Si O O Hf O Hf Hf Hf Hf O O O O O O O O O O O Hf O O O O O O O O O O O O O O Hf Hf Hf O O O O O Hf Hf Hf O O O O O Hf Hf Hf Hf Hf Hf O Hf O Hf Hf O O O O O Hf Hf O O Hf O O O O O In O O La In O In La O O O In O O In O O In", "tags": "01101001111001001110010101100011110000111111101110000111000000000011100122111121112121122122212112121221121221212121121212212222112211112122211211111111111111111111", "positions_angstrom": [[1.5, 6.109, 8.524], [10.237, 7.285, 12.321], [0.423, 1.914, 11.537], [9.453, 1.032, 5.197], [0.279, 7.994, 9.866], [4.208, 8.184, 6.202], [9.647, 2.476, 5.992], [3.86, 2.627, 13.571], [0.566, 8.337, 11.442], [4.106, 9.396, 10.719], [7.963, 4.974, 9.374], [3.072, 6.487, 8.391], [7.533, 4.379, 7.894], [1.527, 4.007, 10.69], [8.498, 3.562, 5.579], [2.8, 2.696, 7.516], [2.259, 1.517, 9.808], [3.567, 1.36, 14.523], [4.82, 6.994, 11.918], [9.347, 2.106, 7.555], [7.524, 4.675, 6.307], [2.175, 7.921, 16.406], [7.769, 8.031, 7.636], [1.076, 2.054, 15.519], [6.704, 9.218, 7.666], [0.086, 6.774, 8.842], [3.438, 4.07, 14.192], [3.265, 4.152, 5.432], [8.193, 6.123, 5.923], [9.105, 8.671, 5.396], [1.914, 2.491, 11.049], [6.252, 6.575, 16.305], [9.318, 0.611, 9.692], [6.417, 2.795, 14.97], [9.963, 10.041, 5.709], [0.976, 9.902, 5.189], [5.645, 8.907, 6.481], [2.952, 1.328, 8.381], [5.874, 0.902, 10.818], [5.385, 2.921, 16.205], [6.106, 5.898, 11.486], [3.667, 7.875, 11.059], [9.737, 0.767, 11.271], [0.23, 3.235, 19.048], [9.474, 5.682, 9.397], [2.338, 2.895, 5.96], [10.359, 4.532, 13.373], [3.599, 6.816, 9.851], [6.852, 6.001, 10.003], [3.351, 7.867, 7.555], [0.69, 3.065, 5.828], [9.98, 10.101, 7.331], [4.397, 5.188, 6.07], [5.129, 10.38, 9.872], [5.998, 9.219, 9.116], [7.086, 6.327, 12.699], [5.934, 4.643, 5.867], [2.359, 10.478, 5.804], [3.961, 5.355, 7.639], [3.424, 9.337, 5.382], [2.252, 0.192, 7.436], [2.692, 1.472, 5.21], [4.458, 0.77, 8.645], [8.807, 7.499, 6.529], [10.143, 7.243, 7.392], [4.354, 6.725, 5.455], [10.482, 9.854, 11.701], [8.261, 3.779, 10.471], [7.564, 1.716, 15.149], [9.003, 0.622, 8.112], [7.481, 0.161, 7.683], [2.18, 8.07, 11.733], [3.922, 4.948, 23.382], [5.072, 3.197, 23.807], [8.256, 8.504, 19.693], [5.45, 3.11, 18.188], [0.275, 6.672, 18.479], [0.22, 10.275, 18.427], [10.322, 3.207, 23.811], [1.518, 10.127, 20.126], [4.113, 6.661, 19.851], [1.811, 0.991, 17.984], [2.63, 3.205, 23.758], [1.397, 2.837, 20.114], [5.392, 4.948, 21.993], [4.269, 4.932, 17.928], [9.775, 8.425, 18.219], [5.391, 8.45, 21.99], [10.318, 10.206, 23.806], [5.638, 10.206, 18.526], [7.876, 10.204, 23.756], [7.918, 8.454, 21.799], [5.393, 1.452, 21.988], [1.92, 8.347, 18.048], [2.627, 10.202, 23.753], [6.8, 10.18, 20.185], [6.882, 1.47, 18.235], [2.671, 1.457, 21.798], [4.284, 1.113, 17.819], [2.669, 8.456, 21.794], [4.607, 8.474, 18.151], [5.069, 10.201, 23.803], [5.067, 6.699, 23.805], [0.971, 6.792, 16.451], [8.021, 5.299, 16.237], [1.257, 10.207, 22.28], [2.955, 1.27, 19.637], [7.92, 4.953, 21.801], [10.318, 6.703, 23.807], [7.838, 9.191, 14.316], [7.875, 6.707, 23.756], [9.986, 1.903, 18.365], [6.511, 3.201, 22.281], [8.188, 1.663, 19.718], [1.26, 3.207, 22.282], [8.906, 6.836, 15.389], [9.334, 6.77, 20.114], [7.922, 1.456, 21.8], [9.366, 3.557, 19.904], [7.879, 3.204, 23.758], [5.43, 6.578, 18.167], [3.92, 8.45, 23.379], [9.17, 8.454, 23.384], [8.061, 5.15, 19.67], [6.506, 6.7, 22.282], [9.173, 4.953, 23.385], [2.626, 6.706, 23.749], [3.925, 1.45, 23.382], [1.55, 6.702, 20.076], [2.521, 0.834, 16.063], [6.508, 10.202, 22.281], [0.141, 8.456, 21.994], [3.993, 3.015, 19.645], [9.086, 5.688, 17.956], [5.658, 4.366, 11.684], [9.433, 3.869, 16.056], [9.174, 1.456, 23.385], [3.104, 8.365, 19.724], [0.143, 1.459, 21.994], [2.671, 4.95, 21.796], [1.256, 6.704, 22.278], [4.146, 10.165, 19.994], [9.261, 10.364, 19.807], [0.141, 4.955, 21.992], [8.51, 1.382, 12.091], [6.831, 4.708, 18.031], [6.781, 2.503, 11.632], [6.765, 6.814, 19.843], [0.966, 4.518, 18.333], [1.015, 4.585, 15.129], [2.946, 4.894, 19.637], [7.204, 8.919, 17.932], [8.559, 7.57, 13.395], [4.957, 5.942, 14.478], [9.738, 10.434, 16.62], [3.43, 7.136, 15.784], [2.045, 9.432, 15.779], [8.419, 8.833, 16.201], [5.561, 2.493, 13.536], [6.801, 3.247, 20.131], [9.48, 1.822, 15.834], [3.112, 2.364, 12.145], [6.909, 4.349, 14.777], [10.121, 4.153, 11.455]]}, "structure_after_r2SCAN": {"cell_angstrom": [10.5, 10.5, 29.0], "elements": "O O O O O Si Si Si Si O Si Si O O O O O O O O Si Si O O Si Si O O O O Si O O Si Si O O Si O O Si Si Si Si O Si O O O O O O Si Si O O O Si O O O O O Si O O O O O Si O O Hf O Hf Hf Hf Hf O O O O O O O O O O O Hf O O O O O O O O O O O O O O Hf Hf Hf O O O O O Hf Hf Hf O O O O O Hf Hf Hf Hf Hf Hf O Hf O Hf Hf O O O O O Hf Hf O O Hf O O O O O In O O La In O In La O O O In O O In O O In", "tags": "01101001111001001110010101100011110000111111101110000111000000000011100122111121112121122122212112121221121221212121121212212222112211112122211211111111111111111111", "positions_angstrom": [[1.5, 6.109, 8.524], [10.335, 7.002, 12.019], [0.273, 1.871, 11.527], [9.453, 1.032, 5.197], [0.319, 8.08, 9.769], [4.208, 8.184, 6.202], [9.647, 2.476, 5.992], [3.614, 1.968, 13.595], [0.56, 8.286, 11.378], [4.148, 9.358, 10.74], [7.958, 4.938, 9.384], [3.072, 6.487, 8.391], [7.533, 4.379, 7.894], [1.616, 3.898, 10.927], [8.498, 3.562, 5.579], [2.8, 2.696, 7.516], [2.124, 1.492, 9.735], [3.398, 0.642, 14.488], [4.794, 6.896, 11.924], [9.347, 2.106, 7.555], [7.524, 4.675, 6.307], [2.004, 7.089, 16.324], [7.769, 8.031, 7.636], [0.82, 1.207, 15.292], [6.704, 9.218, 7.666], [0.092, 6.799, 8.838], [3.115, 3.374, 14.264], [3.265, 4.152, 5.432], [8.193, 6.123, 5.923], [9.105, 8.671, 5.396], [1.802, 2.304, 11.081], [6.02, 5.69, 16.182], [9.261, 0.57, 9.701], [6.214, 2.045, 14.821], [9.963, 10.041, 5.709], [0.976, 9.902, 5.189], [5.645, 8.907, 6.481], [2.952, 1.328, 8.381], [5.913, 0.875, 10.755], [5.248, 2.203, 16.094], [6.045, 5.774, 11.517], [3.676, 7.843, 11.074], [9.636, 0.666, 11.293], [-0.057, 2.391, 18.948], [9.477, 5.688, 9.426], [2.338, 2.895, 5.96], [9.883, 4.75, 13.351], [3.594, 6.801, 9.852], [6.8, 5.889, 10.048], [3.351, 7.867, 7.555], [0.69, 3.065, 5.828], [9.98, 10.101, 7.331], [4.397, 5.188, 6.07], [5.134, 10.345, 9.861], [5.982, 9.184, 9.097], [6.993, 6.0, 12.792], [5.934, 4.643, 5.867], [2.359, 10.478, 5.804], [3.961, 5.355, 7.639], [3.424, 9.337, 5.382], [2.252, 0.192, 7.436], [2.692, 1.472, 5.21], [4.458, 0.77, 8.645], [8.807, 7.499, 6.529], [10.143, 7.243, 7.392], [4.354, 6.725, 5.455], [10.419, 9.77, 11.723], [8.278, 3.751, 10.48], [7.279, 0.871, 14.938], [9.003, 0.622, 8.112], [7.481, 0.161, 7.683], [2.183, 8.098, 11.707], [3.609, 4.076, 23.253], [4.759, 2.325, 23.678], [7.95, 7.658, 19.56], [5.195, 2.248, 18.086], [-0.022, 5.82, 18.359], [-0.061, 9.454, 18.326], [10.009, 2.335, 23.682], [1.238, 9.285, 20.004], [3.795, 5.784, 19.709], [1.539, 0.16, 17.832], [2.317, 2.333, 23.629], [1.119, 1.99, 20.004], [5.08, 4.077, 21.864], [3.982, 4.029, 17.824], [9.515, 7.582, 18.115], [5.078, 7.578, 21.862], [10.006, 9.334, 23.677], [5.364, 9.359, 18.374], [7.564, 9.332, 23.628], [7.606, 7.582, 21.67], [5.08, 0.58, 21.859], [1.671, 7.547, 17.927], [2.314, 9.33, 23.625], [6.485, 9.273, 20.055], [6.627, 0.61, 18.122], [2.358, 0.585, 21.67], [4.026, 0.29, 17.64], [2.356, 7.584, 21.665], [4.355, 7.612, 18.065], [4.756, 9.329, 23.675], [4.754, 5.827, 23.677], [0.814, 5.932, 16.342], [7.768, 4.425, 16.177], [0.944, 9.335, 22.152], [2.671, 0.419, 19.508], [7.607, 4.081, 21.672], [10.005, 5.831, 23.678], [8.382, 8.418, 14.126], [7.562, 5.835, 23.628], [9.711, 1.054, 18.305], [6.198, 2.329, 22.152], [7.93, 0.816, 19.595], [0.948, 2.335, 22.154], [8.699, 6.01, 15.563], [9.026, 5.922, 19.98], [7.609, 0.584, 21.671], [9.097, 2.716, 19.833], [7.566, 2.332, 23.629], [5.112, 5.696, 18.012], [3.607, 7.578, 23.25], [8.857, 7.582, 23.256], [7.769, 4.289, 19.562], [6.194, 5.828, 22.153], [8.86, 4.081, 23.256], [2.313, 5.834, 23.621], [3.612, 0.578, 23.253], [1.242, 5.856, 19.943], [2.249, -0.006, 15.92], [6.195, 9.33, 22.152], [-0.171, 7.584, 21.866], [3.722, 2.131, 19.539], [8.894, 4.674, 17.89], [5.498, 4.247, 11.744], [9.206, 2.974, 15.831], [8.861, 0.584, 23.257], [2.838, 7.52, 19.61], [-0.17, 0.587, 21.866], [2.358, 4.078, 21.668], [0.943, 5.832, 22.149], [3.862, 9.333, 19.843], [8.957, 9.506, 19.696], [-0.172, 4.083, 21.864], [8.407, 1.269, 12.131], [6.559, 3.871, 17.92], [6.735, 2.463, 11.645], [6.461, 5.957, 19.688], [0.724, 3.634, 18.199], [0.714, 3.812, 15.079], [2.653, 4.006, 19.52], [6.952, 8.109, 17.768], [8.919, 6.53, 13.478], [4.799, 5.184, 14.31], [9.549, 9.65, 16.529], [3.31, 6.306, 15.812], [1.881, 8.564, 15.615], [8.207, 8.063, 16.082], [5.282, 1.953, 13.425], [6.511, 2.388, 19.997], [9.23, 0.902, 15.487], [2.917, 1.831, 12.146], [6.803, 3.562, 14.567], [10.171, 4.298, 11.38]]}, "run_times": ["melt and quench of 2 cells with the learned potential PET-MAD, 64 runs (164 atoms): 2,007 to 5,425 s each on 4 vCPUs (AMD EPYC, Intel Xeon).", "r²SCAN relaxation, 127 runs (164 atoms): 134 to 1,088 s each on 16 vCPUs (AMD EPYC, Intel Xeon).", "HSE06 single point, 4 runs (164 atoms): 428 to 749 s each on 16 vCPUs (AMD EPYC)."]}